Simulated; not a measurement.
{"formula": "Li2LaNpO6", "space_group": "R-3", "property": "refractive index and optical absorption", "method": {"name": "r²SCAN with spin–orbit coupling, by independent particles, with the shift that would give HSE06's gap without the coupling, and without excitons, local fields or phonons", "program": "dft", "known_error": "In our tests it missed 15 measured gaps of compounds of Tl, Pb or Bi by 0.4 eV on average, mostly too low, and eight refractive indices were 4% too high."}, "notes": ["Each transition is smeared by 0.1 eV, which limits how well an onset is placed.", "The remaining notes are on the crystal's structure and ground state.", "Where empty 5f levels set the gap, that in r²SCAN can be far narrower than a hybrid functional's, and we haven't tested it against measurement.", "With spin–orbit coupling a gap in r²SCAN is usually too narrow, so it needn't be nearer the real one than the gap without."], "structure": {"cell": {"a": 5.33, "c": 16.504}, "sites": [["Li", "6c", 0, 0, 0.1965], ["La", "3a", 0, 0, 0], ["Np", "3b", 0, 0, 0.5], ["O", "18f", 0.0156, 0.3579, 0.2346]], "relaxed_in": "r²SCAN", "starting_structure": "a calculated one from the Alexandria database"}, "values": {"refractive_index_at_long_wavelengths": 2.05, "electronic_permittivity": 4.21, "refractive_index_at_589_nm": 2.13, "refractive_index_at_589_nm_by_polarisation": {"across c": 2.14, "along c": 2.12}, "birefringence_at_long_wavelengths": 0.003, "birefringence_at_589_nm": 0.018, "abbe_number": 14, "onset_of_direct_absorption_at_1_per_μm_eV": 2.91, "onset_above_band_gap_eV": 0.03, "onset_of_direct_absorption_at_10_per_μm_eV": 4.14, "direct_absorption_at_589_nm_per_μm": 0, "efficiency_of_an_ideal_solar_cell_0.5_μm_thick_by_direct_absorption_percent": 5.3}, "ground_state": {"method": "r²SCAN", "program": "dft", "energy_above_hull_meV_per_atom": 50, "magnetic_order": "none"}, "notes_on_the_results": {"notes": ["Every transition is moved up by 1.75 eV, which without the coupling would make the least direct gap 3.20 eV, as in HSE06. The coupling narrows r²SCAN's least direct gap by 0.30 eV, to 1.16 eV, which the shift makes 2.91 eV. It narrows r²SCAN's band gap by 0.31 eV, and the same change turns the 3.19 eV in HSE06 into 2.88 eV.", "Up to 10 eV, the mean ε₂, smoothed by 0.1 eV, has 7 peaks, of which the lowest in energy and the most prominent are 0.72 at 3.0 eV, 6.0 at 5.0 eV, 7.3 at 7.7 eV and 4.9 at 9.3 eV.", "Sunlight (AM1.5G) offers 2.6 mA/cm² above the band gap of 2.88 eV, of which a film 500 nm thick on a mirror, with no reflection at its front, absorbs 2.2. With only the radiative loss of a perfect absorber with that gap, a film's efficiency would be 5.3%. That is as uncertain as the absorption near the edge.", "Without the coupling, by the same functional and shift, absorption would reach 1 per μm at 3.20 eV, which is 0.01 eV above its band gap of 3.19 eV; the index at 589 nm would be 2.13; the Abbe number would be 18.7; a film's efficiency would be 2.2%.", "With an empty 5f shell, the real absorption can begin far under HSE06's gap. UO₃'s begins about 1 eV under it (Wei et al., Chem. Sci. 16, 6744, 2025), and uranyl salts absorb from 2.5 eV (Skrodzki et al., Sci. Rep. 8, 11629, 2018), though our HSE06 gives UO₂F₂ a gap of 5.0 eV. The shift exceeds the unshifted direct gap with the coupling, so the strength of the absorption near the edge is uncertain. r²SCAN misplaces the f levels of La and Np, so the transitions from or to them are unreliable."]}, "run_times": {"this_property": ["r²SCAN single point (10 atoms, 81 k-points): 14 s on 4 vCPUs (Intel Xeon).", "HSE06 single point with band energies (10 atoms, 100 k-points, bands at 5 k-points): 87 s on 16 vCPUs (Intel Xeon).", "r²SCAN+SOC single point with band energies (10 atoms, 81 k-points, with a search for the band edges over many further k-points): 99 s on 16 vCPUs (Intel Xeon).", "r²SCAN+SOC single point with independent-particle optics (10 atoms, 100 k-points, 6,400-point k-mesh for the optics, 108 empty bands): 15 min on 32 vCPUs (Intel Xeon).", "r²SCAN single point with independent-particle optics (10 atoms, 100 k-points, 6,400-point k-mesh for the optics, 54 empty bands): 3.1 min on 16 vCPUs (Intel Xeon).", "r²SCAN single point with independent-particle optics (10 atoms, 162 k-points, 54 empty bands, k·p interpolation between the k-points): 28 min on 4 vCPUs (Intel Xeon).", "Together these used 11 vCPU-hours."]}}